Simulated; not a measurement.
{"step": "Al(C2H5)2* → Al(C2H5)* + C2H5*", "face": "NiAl(110)", "about": "Part of a network of reactions for the thermal atomic layer deposition of NiAl on itself. The slab was cut from the crystal at rev-vdW-DF2's lattice (a = 2.881 Å), and is 6.2 Å thick, with its lowest 50% of atoms held and Al and Ni outermost. In rev-vdW-DF2 it had the lowest surface energy of 8 endings of 5 low-index faces that aren't polar, each in its smallest cell, at chemical potentials midway between those of the film's equilibria with its two neighbouring solids. In rev-vdW-DF2's tests of this slab with Cl, CO and an adatom, a finer k-mesh than the energies' moved an energy of adsorption by up to 0.02 eV (1.2%), a wider cell (where the site was the same) by 0.01 eV (1.1%), and more held layers by 0.04 eV (2.9%), where the percentages are of those energies' mean size.", "method": "Plane-wave PAW DFT in our DFT code. rev-vdW-DF2 made the structures and vibrations, from starts that learned potentials proposed, and r²SCAN+rVV10, optB88-vdW and RPBE are single points on those structures. optB88-vdW is close kin to rev-vdW-DF2, so their agreement shows little, and RPBE has no dispersion, so it binds large fragments too weakly. A star marks what is adsorbed. Each fragment is alone in its cell on a clean face, where a film that grows is crowded and rough. Energies are electronic, with no zero-point energy unless they say so. The slab is Al32Ni32, with its lowest 32 atoms held, in a cell of 0.94 nm² by 25 Å, with a dipole correction. Its k-mesh is 2×2 shifted for structures and 3×3 for energies, which are extrapolated from a Gaussian smearing of 0.2 eV. Each energy had a search for lower electronic states. rev-vdW-DF2's also tested for a magnet, and the other methods have spin only where it found one. Wavenumbers are with the slab held still, so by the reduced mass the stretch of a bond to one of its atoms is too low, by up to about half where that atom is much the lighter. Reactants and products are each at their lowest found, and apart, from runs that aren't among those timed here. Atoms count as bonded within 1.22 times the sum of their covalent radii plus 0.1 Å, and hollows of different stacking aren't told apart.", "search": "The learned potential PET-MAD began 18 scans and 40 guesses with the bonds half made, and refined the lowest, which it also tried at 24 other places. Another learned potential climbed from 32 copies of the lowest tops. DFT tried 2 of the lowest paths, and a lower one may exist. Moves between sites and conformers are taken to be faster than the step. One calculator jumped between all these structures, which is the likely cause of any warning on its trajectory's energy.", "known_errors": ["Against 15 barriers of small molecules on Ru, Rh, Ir and NiAl, derived from measurements (three are those of functionals that match molecular beams, one of them RPBE), the mean absolute error was 0.41 eV (46% of the mean size) in rev-vdW-DF2, 0.50 (55%) in r²SCAN+rVV10, 0.35 (39%) in optB88-vdW and 0.16 (18%) in RPBE. On average rev-vdW-DF2 put the 7 from the gas 0.56 eV (77%) too low, the 5 splittings on the surface 0.29 eV (31%) too low and the 3 recombinations 0.28 eV (22%) too high. In rev-vdW-DF2, 29 differences between them of over 0.2 eV (0.87 on average) were 58% off, and 86% had the right sign. So rev-vdW-DF2 missed our pass mark (0.2 eV and 25%, with differences under 50% off and 85% right in sign). RPBE met it. Trends between faces are barely tested. No measured case had a halogen, a precursor or a large ligand, or was on Mo or a silicide.", "In all 26 whole reactions that were checked against tabulated enthalpies (of metal halides, carbonyls and RuO₄), all four methods put the way from the gaseous precursor to the film too far uphill, by a mean 1.6 to 1.9 eV a molecule (47% to 57% of the mean size). Their spread doesn't show this error, and how it's shared among the steps is unknown.", "A random 162 steps were searched again on PET-MAD alone, about three times as hard and from another seed. In rev-vdW-DF2 its top was over 0.1 eV lower (about 14% of a typical barrier) in 24, and that much higher in 11. Only 10 of the lower ones were converged saddles that lead to the products, and those were at most 0.5 eV lower.", "As a test of the program alone, VASP made r²SCAN+rVV10 single points on the same structures for 1099 steps of smaller fragments without spin. Its barriers differed from our DFT code's by a mean 0.004 eV (0.6% of their mean size), and by at most 0.03."], "outcome": "The top is a saddle that was converged on DFT's forces, with a negative curvature along its mode. DFT relaxations from its two sides gave the structures before and after it. Those could stop at 0.05 eV/Å, so either may be a shelf and no true minimum.", "top_above_the_reactants_eV": {"rev-vdW-DF2": 0.43, "r²SCAN+rVV10": 0.35, "optB88-vdW": 0.47, "RPBE": 0.61, "range": "0.26 eV, 56% of their mean size (0.12 eV without RPBE)"}, "reaction_energy_eV": {"rev-vdW-DF2": 0.32, "r²SCAN+rVV10": 0.33, "optB88-vdW": 0.32, "RPBE": 0.27, "range": "0.06 eV, 19% of their mean size (0.01 eV without RPBE)", "signs": "agree"}, "rates": {"about": "By transition-state theory, at kT/h over the highest in free energy of the top and the two sides, with no tunnelling, diffusion or count of equivalent paths. Where two fragments meet, a constant is per site, and is to be multiplied by both coverages. The adsorbate's atoms vibrate harmonically on a rigid slab, with imaginary modes and those under 50 cm⁻¹ raised to that, which understates the entropy of what is loosely bound.", "°C": [200, 300, 400], "forward": {"rev-vdW-DF2_zero_point_change_to_the_top_eV": -0.01, "rev-vdW-DF2_prefactor_over_the_top_at_300_°C_per_s": "2.8e+11", "log10_rate_constant_per_s": {"rev-vdW-DF2": [7.0, 7.8, 8.3], "r²SCAN+rVV10": [7.9, 8.5, 8.9], "optB88-vdW": [6.6, 7.4, 8.0], "RPBE": [5.0, 6.1, 6.9], "range": [2.9, 2.4, 2.0], "range_without_RPBE": [1.3, 1.1, 0.9]}}, "backward": {"rev-vdW-DF2_zero_point_change_to_the_top_eV": -0.02, "rev-vdW-DF2_prefactor_over_the_top_at_300_°C_per_s": "3.7e+11", "log10_rate_constant_per_s": {"rev-vdW-DF2": [10.6, 10.8, 10.9], "r²SCAN+rVV10": [11.6, 11.6, 11.6], "optB88-vdW": [10.2, 10.4, 10.6], "RPBE": [8.1, 8.7, 9.2], "range": [3.5, 2.9, 2.4], "range_without_RPBE": [1.4, 1.2, 1.0]}}}, "in_rev-vdW-DF2": {"apart": {"Al(C2H5)2*": "Al to 2 Al and 2 Ni", "Al(C2H5)*": "Al to 2 Al and 2 Ni", "C2H5*": "C to 1 Al"}, "along_the_path": {"before": {"eV_against_the_top_on_the_structures_mesh": -0.41, "parting_Al1–C2_Å": 2.02, "bonded": "Al to 2 Al and 2 Ni"}, "top": {"eV_against_the_top_on_the_structures_mesh": 0.0, "parting_Al1–C2_Å": 3.11, "bonded": "Al to 2 Al and 2 Ni; C to 1 Al"}, "after": {"eV_against_the_top_on_the_structures_mesh": 0.0, "parting_Al1–C2_Å": 3.19, "bonded": "Al to 2 Al and 2 Ni; C to 1 Al"}}, "at_the_top": {"bonds_to_the_slab_Å": {"Al1–Ni(s)": [2.37, 2.37], "Al1–Al(s)": [2.75, 2.77], "C2–Al(s)": [2.11]}, "own_bonds_Å": {"C2–C5": 1.53, "Al1–C9": 1.97, "C9–C12": 1.54}, "bader_charge_e": 0.2, "bader_charges_e": {"Al1": 1.55, "C2": -0.61, "C5": 0.03, "C9": -0.68, "C12": 0.04}, "work_function_eV": {"clean": 4.89, "with_it": 4.3}, "d_band_centre_of_the_bonded_atoms_when_clean_eV": -1.53, "largest_move_of_a_slab_atom_Å": 0.14, "wavenumbers_cm-1": "45 60 62 91 106 116 133 177 190 205 216 225 282 359 537 586 608 880 899 931 938 969 976 1159 1162 1190 1210 1347 1351 1368 1391 1425 1431 1444 1453 2615 2900 2903 2922 2928 2960 2962 2972 2984 2993", "structure_Å": "Al1 0.00 0.00 1.77; C2 -2.79 1.36 1.98; H3 -3.91 1.35 1.84; H4 -2.62 0.40 2.50; C5 -2.44 2.54 2.88; H6 -2.97 2.48 3.85; H7 -2.72 3.50 2.41; H8 -1.36 2.60 3.09; C9 0.19 -0.01 3.74; H10 -0.79 0.19 4.20; H11 0.45 -1.05 4.03; C12 1.25 0.97 4.25; H13 1.35 0.93 5.35; H14 2.24 0.76 3.83; H15 1.01 2.01 3.98; Al(s) -1.79 1.32 0.12; Al(s) 1.69 -1.15 -0.07; Ni(s) -0.84 -1.09 -0.16; Ni(s) 0.75 1.22 -0.12"}}, "doubts": ["Some of these results are doubtful; see the notes after them."], "notes_on_the_results": {"doubts": ["On a rigid slab the saddle has no imaginary mode, so its lowest one is left out of the rates."]}, "run_times": ["a search for a fragment's poses with the learned potential PET-MAD (79 atoms): 644 s on 16 vCPUs (AMD EPYC).", "a search for a step's saddles with the learned potential PET-MAD (79 atoms): 494 s on 16 vCPUs (AMD EPYC).", "rev-vdW-DF2 search for a saddle and its ends in our DFT code, with the learned potential PET-MAD choosing the steps, 2 runs (79 atoms): 81 to 1,205 s each on 16 vCPUs (AMD EPYC, Intel Xeon).", "rev-vdW-DF2 relaxation of a slab in our DFT code (64 atoms): 23 s on 16 vCPUs (AMD EPYC).", "rev-vdW-DF2 single point on a slab in our DFT code, with a search for lower electronic states, 3 runs (64 to 79 atoms): 12 to 166 s each on 16 vCPUs (AMD EPYC).", "r²SCAN+rVV10 single point on a slab in our DFT code, with a search for lower electronic states, 2 runs (64 to 79 atoms): 68 to 138 s each on 16 vCPUs (AMD EPYC).", "optB88-vdW single point on a slab in our DFT code, with a search for lower electronic states, 2 runs (64 to 79 atoms): 25 to 43 s each on 16 vCPUs (AMD EPYC).", "RPBE single point on a slab in our DFT code, with a search for lower electronic states, 2 runs (64 to 79 atoms): 17 to 29 s each on 16 vCPUs (AMD EPYC).", "searches for saddles and their ends with a learned potential, and not DFT (79 atoms): 22 s on one shared H100.", "rev-vdW-DF2 force constants of an adsorbate by finite differences in our DFT code, 3 runs (79 atoms): 328 to 383 s each on 16 vCPUs (AMD EPYC)."]}